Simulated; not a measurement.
{"series": "Scattering at the faces of RuAl (CsCl type), with one adsorbed Cl in the cell", "what_changes": "the face", "about": "These values are gathered from the members' own records, and the series may have further members that aren't given here. A pair of members is compared in the methods that have both. The methods disagree on it if two put it in opposite orders, each by more than any stated margin, and it's otherwise too close to tell if one is within that margin. Signs are counted likewise. A percentage is null where the mean size is within the margin. Agreement between methods doesn't show that they're right.", "quantities": [{"quantity": "the defect's cross-section, in Å²", "methods_and_checks": ["Plane-wave PAW DFT in the DFT code gave the probabilities with which the face reflects each Bloch state at the Fermi level of a half-infinite crystal into each other one. Boltzmann's equation then gave what that costs a current along the face, with the crystal's own band velocities and one mean free path for all states. Nothing is fitted. Structures were relaxed in r²SCAN (with rVV10 under a sheet), in cells about 1 nm wide, but for steps and ordered layers. A learned potential first relaxed any defects and roughness, and annealed or melted any cover that was laid at random, which may have ordered. All methods share those structures. Faces and their endings were chosen by their geometry, and not by their energies. drift_lost is 0 for a face that keeps every electron's velocity along it, and 1 for a diffuse one, and it passes 1 where electrons are turned back. One minus it is the specularity that gives a thick film the same resistivity under Fuchs' boundary condition on this crystal's own Fermi surface. That isn't the one that the free-electron formula would fit, nor the share that keeps its wavevector. The added resistivity times the thickness is for one such face on a film that is much thicker than the mean free path, and doesn't depend on that path. Both are means over the current's directions in the face, unless one is named. A point defect's cross-section is the rise in drift_lost over the flat bare face's, times the area for each defect. The atoms are frozen. Left out are roughness on scales beyond the cell, any conduction by surface states or by a covering layer itself, collisions while an electron lingers at the face, and a thin film's own quantised bands. This method missed its lab check. The main method differed from 14 measured rises in resistivity of thin single-crystal films, of 6 elemental metals, by a factor of 1.8 on average (all too low), with a guessed roughness or cover and the other face diffuse. In the one magnet it was over fourfold too low. It differed from 12 measured effects of covering or roughening a face by a factor of 2.0 on average, and on differences between one metal's covers did hardly better than predicting none. Nearly all of those measurements are from one laboratory. No compound has a firm check. Earlier calculations of scattering at faces missed too. For adsorbates in eight small cells, a cutoff of 570 eV, a thicker slab and a denser self-consistent mesh each moved drift_lost by at most 1.5%, four times the summed k-points by at most 3% (but one bare face's by 7%), and a deeper and finer relaxation by at most 6%. Cells 1.5 times as wide moved it by at most 3% for four rough faces and by +13% for an oxidised one, and raised four lone adsorbates' cross-sections by 0 to 23%. A smearing of 0.2 eV can itself change a face's reflections. Quantum wave packets, in tight-binding models fitted to DFT, were run on wide unrelaxed films 4 to 10 nm thick, with a lifetime of 15 fs. Their rise over the bulk's resistivity was the following multiple of this model's for the same finite film: 1.07 to 1.4 for rough Cu(111) and Cu(100), 1.4 to 1.6 for rough Rh(111), 1.6 to 2.4 for rough Mo(100), 0.8 to 0.9 for flat Cu(111), 1.2 to 1.3 for flat Rh(111), and 1.6 to 1.9 for flat Mo(100). On flat Cu(100) they gave a rise of 2 to 4%, where this model gives under 0.5%."], "members": [{"member": "RuAl(100), ending in Al", "note": "It has one in each 142 Å². Its own record has a doubt.", "r²SCAN": 1.1, "PBEsol": 1.2, "LAK": 1.1}, {"member": "RuAl(110)", "note": "It has one in each 101 Å².", "r²SCAN": 11.0, "PBEsol": 10.4, "LAK": 11.5}], "agreement": {"margin": 1.5, "all methods": {"on_each_member's_sign": {"agree": 1, "disagree": 0, "too_close_to_tell": 1}, "on_each_pair's_order": {"agree": 1, "disagree": 0}}, "PBEsol against r²SCAN": {"on_each_member's_sign": {"agree": 1, "disagree": 0, "too_close_to_tell": 1}, "on_each_pair's_order": {"agree": 1, "disagree": 0}, "mean_difference": -0.25, "mean_absolute_difference_as_percent_of_the_mean_size": 5.8, "mean_absolute_difference_in_changes_between_members_as_percent_of_their_mean_size": 7.1}, "LAK against r²SCAN": {"on_each_member's_sign": {"agree": 1, "disagree": 0, "too_close_to_tell": 1}, "on_each_pair's_order": {"agree": 1, "disagree": 0}, "mean_difference": 0.25, "mean_absolute_difference_as_percent_of_the_mean_size": 4.1, "mean_absolute_difference_in_changes_between_members_as_percent_of_their_mean_size": 5.1}}}, {"quantity": "the rise in resistivity times thickness for one defect on each nm², in µΩ cm nm", "methods_and_checks": ["Plane-wave PAW DFT in the DFT code gave the probabilities with which the face reflects each Bloch state at the Fermi level of a half-infinite crystal into each other one. Boltzmann's equation then gave what that costs a current along the face, with the crystal's own band velocities and one mean free path for all states. Nothing is fitted. Structures were relaxed in r²SCAN (with rVV10 under a sheet), in cells about 1 nm wide, but for steps and ordered layers. A learned potential first relaxed any defects and roughness, and annealed or melted any cover that was laid at random, which may have ordered. All methods share those structures. Faces and their endings were chosen by their geometry, and not by their energies. drift_lost is 0 for a face that keeps every electron's velocity along it, and 1 for a diffuse one, and it passes 1 where electrons are turned back. One minus it is the specularity that gives a thick film the same resistivity under Fuchs' boundary condition on this crystal's own Fermi surface. That isn't the one that the free-electron formula would fit, nor the share that keeps its wavevector. The added resistivity times the thickness is for one such face on a film that is much thicker than the mean free path, and doesn't depend on that path. Both are means over the current's directions in the face, unless one is named. A point defect's cross-section is the rise in drift_lost over the flat bare face's, times the area for each defect. The atoms are frozen. Left out are roughness on scales beyond the cell, any conduction by surface states or by a covering layer itself, collisions while an electron lingers at the face, and a thin film's own quantised bands. This method missed its lab check. The main method differed from 14 measured rises in resistivity of thin single-crystal films, of 6 elemental metals, by a factor of 1.8 on average (all too low), with a guessed roughness or cover and the other face diffuse. In the one magnet it was over fourfold too low. It differed from 12 measured effects of covering or roughening a face by a factor of 2.0 on average, and on differences between one metal's covers did hardly better than predicting none. Nearly all of those measurements are from one laboratory. No compound has a firm check. Earlier calculations of scattering at faces missed too. For adsorbates in eight small cells, a cutoff of 570 eV, a thicker slab and a denser self-consistent mesh each moved drift_lost by at most 1.5%, four times the summed k-points by at most 3% (but one bare face's by 7%), and a deeper and finer relaxation by at most 6%. Cells 1.5 times as wide moved it by at most 3% for four rough faces and by +13% for an oxidised one, and raised four lone adsorbates' cross-sections by 0 to 23%. A smearing of 0.2 eV can itself change a face's reflections. Quantum wave packets, in tight-binding models fitted to DFT, were run on wide unrelaxed films 4 to 10 nm thick, with a lifetime of 15 fs. Their rise over the bulk's resistivity was the following multiple of this model's for the same finite film: 1.07 to 1.4 for rough Cu(111) and Cu(100), 1.4 to 1.6 for rough Rh(111), 1.6 to 2.4 for rough Mo(100), 0.8 to 0.9 for flat Cu(111), 1.2 to 1.3 for flat Rh(111), and 1.6 to 1.9 for flat Mo(100). On flat Cu(100) they gave a rise of 2 to 4%, where this model gives under 0.5%."], "members": [{"member": "RuAl(100), ending in Al", "note": "It has one in each 142 Å². Its own record has a doubt.", "r²SCAN": 0.1, "PBEsol": 0.11, "LAK": 0.09}, {"member": "RuAl(110)", "note": "It has one in each 101 Å².", "r²SCAN": 1.2, "PBEsol": 1.13, "LAK": 1.26}], "agreement": {"margin": 0.2, "all methods": {"on_each_member's_sign": {"agree": 1, "disagree": 0, "too_close_to_tell": 1}, "on_each_pair's_order": {"agree": 1, "disagree": 0}}, "PBEsol against r²SCAN": {"on_each_member's_sign": {"agree": 1, "disagree": 0, "too_close_to_tell": 1}, "on_each_pair's_order": {"agree": 1, "disagree": 0}, "mean_difference": -0.03, "mean_absolute_difference_as_percent_of_the_mean_size": 6.2, "mean_absolute_difference_in_changes_between_members_as_percent_of_their_mean_size": 7.3}, "LAK against r²SCAN": {"on_each_member's_sign": {"agree": 1, "disagree": 0, "too_close_to_tell": 1}, "on_each_pair's_order": {"agree": 1, "disagree": 0}, "mean_difference": 0.025, "mean_absolute_difference_as_percent_of_the_mean_size": 5.4, "mean_absolute_difference_in_changes_between_members_as_percent_of_their_mean_size": 6.4}}}]}